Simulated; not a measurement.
{"formula": "Co2Ge3Te3", "space_group": "R-3", "property": "band gap under pressure", "method": {"name": "r²SCAN, from cells of slightly less and more volume with the shape and atoms relaxed, at 0 K", "program": "dft", "known_error": "In our tests of r²SCAN on nine mostly stiff crystals without moments, the gap's dE/d ln V was on average 1.0 eV from the measured one and its dE/dP 7 meV per GPa, though a soft crystal's error per GPa can be many times that."}, "notes": ["The slopes leave out spin–orbit coupling, which can change them."], "caution": "Some of these results are doubtful; see the notes after them.", "values": {"gap_slope_with_pressure_meV_per_GPa": 5.8, "gap_slope_with_log_volume_eV": -0.53, "least_direct_gap_slope_with_log_volume_eV": -2.12, "hydrostatic_bulk_modulus_GPa": 91.8}, "structure": {"cell": {"a": 12.328, "c": 15.104}, "sites": [["Co", "6c", 0, 0, 0.2444], ["Co", "18f", 0.0013, 0.499, 0.2472], ["Ge", "18f", 0.0052, 0.8407, 0.1609], ["Ge", "18f", 0.0509, 0.782, 0.4488], ["Te", "18f", 0.018, 0.1791, 0.3344], ["Te", "18f", 0.0545, 0.601, 0.6014]], "relaxed_in": "r²SCAN", "starting_structure": "a calculated one from the Materials Project"}, "ground_state": {"method": "r²SCAN", "program": "dft", "energy_above_hull_meV_per_atom": 0, "band_gap_eV": 0.71, "band_gap_with_spin_orbit_eV": 0.69, "magnetic_order": "none"}, "notes_on_the_results": {"notes": ["With 2% less and more volume (steps of 0.02 in ln V), and the shape and atoms relaxed, the pressure changes by +1.92 and −1.75 GPa, which is a bulk modulus of 91.8 GPa. Each 1% of volume changes a by 0.34% and c by 0.33%.", "The r²SCAN gap changes by +8 meV when squeezed and by −13 meV when stretched, so dE/d ln V is −0.53 eV and dE/dP is 5.8 meV per GPa. The two sides differ, so that slope is rough.", "The least direct gap changes by +44 meV when squeezed and by −41 meV when stretched, so its dE/d ln V is −2.12 eV and its dE/dP is 23.0 meV per GPa.", "A slope of under 1 eV in the volume is within the method's error, so even its sign is unsure.", "The remaining notes are on the crystal's structure and ground state.", "Without spin–orbit coupling, a narrow gap in r²SCAN of a compound of Sb, Te, Hg or Tl can be too wide as well as too narrow."]}, "run_times": {"this_property": ["r²SCAN relaxation in a fixed cell, 5 runs (32 atoms, 54 k-points): from 25 s (3 steps) to 42 s (4 steps) on 16 vCPUs (AMD EPYC), summing to 2.6 min.", "r²SCAN single point with band energies, 3 runs (32 atoms): from 14 s (32 k-points, bands at 10 k-points) to 18 s (50 k-points, bands at 10 k-points) on 16 vCPUs (AMD EPYC), summing to 49 s.", "Together these used 54 vCPU-minutes."]}}